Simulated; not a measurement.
{"formula": "Mg3Sn(CO3)4", "space_group": "R32", "property": "refractive index and optical absorption", "method": {"name": "r²SCAN by independent particles, moved to HSE06's gap, without excitons, local fields, phonons or spin–orbit coupling", "program": "dft", "known_error": "In our tests on 54 crystals with direct gaps over 1.2 eV, it missed the refractive index measured below the gap by 3% on average, while Abbe numbers were about a quarter too high, and absorption near the edge was often only half the measured."}, "notes": ["Local fields, which are strong in a molecule or a molecular ion, would lower the index most along its bonds, and can halve the birefringence, though they hardly changed a carbonate's.", "Coordinates of k are in the reciprocal axes of the conventional cell.", "The remaining notes are on the crystal's structure and ground state.", "The gap in r²SCAN is typically 20 to 30% too narrow, by our tests.", "With spin–orbit coupling a gap in r²SCAN is usually too narrow, so it needn't be nearer the real one than the gap without."], "caution": "Some of these results are doubtful; see the notes after them.", "values": {"refractive_index_at_long_wavelengths": 1.77, "electronic_permittivity": 3.14, "refractive_index_at_589_nm": 1.8, "refractive_index_at_589_nm_by_polarisation": {"across c": 1.87, "along c": 1.66}, "birefringence_at_long_wavelengths": 0.199, "birefringence_at_589_nm": 0.215, "abbe_number": 35, "onset_of_direct_absorption_at_1_per_μm_eV": 5.2, "onset_above_band_gap_eV": 0.0, "onset_of_direct_absorption_at_10_per_μm_eV": 5.26, "direct_absorption_at_589_nm_per_μm": 0, "efficiency_of_an_ideal_solar_cell_0.5_μm_thick_by_direct_absorption_percent": 0.0}, "structure": {"cell": {"a": 9.58, "c": 7.885}, "sites": [["Mg", "9d", 0.5465, 0, 0], ["Sn", "3a", 0, 0, 0], ["C", "3b", 0, 0, 0.5], ["C", "9e", 0.4536, 0, 0.5], ["O", "9e", 0.5884, 0, 0.5], ["O", "9e", 0.8655, 0, 0.5], ["O", "18f", 0.0113, 0.2122, 0.1902]], "relaxed_in": "r²SCAN", "starting_structure": "a calculated one from the Alexandria database"}, "ground_state": {"method": "r²SCAN", "program": "dft", "energy_above_hull_meV_per_atom": 59, "magnetic_order": "none"}, "notes_on_the_results": {"notes": ["Every transition is moved up by 0.84 eV, which makes the least direct gap 5.20 eV, as in HSE06. That is also its band gap.", "The transition across r²SCAN's least direct gap, at a point near k = (0, 1, 0.08), is weak: its Kane energy 2|p|²/m is 0.99 eV, as a mean over polarisations (1.5 across c and 0.00 along c). The first transition at that point whose mean Kane energy is 1 eV or more lies 1.19 eV higher. But absorption is strong just above that gap, so the transition across the least direct gap doesn't describe the edge.", "Some polarisation reaches 1 per μm at 5.20 eV, and at 5.43 eV all of them do, a spread of 0.23 eV. By axis, it is first reached at 5.20 eV across c and 5.43 eV along c.", "Up to 12 eV, the mean ε₂, smoothed, has peaks of 2.7 at 5.7 eV, 2.4 at 6.4 eV and 4.6 at 8.6 eV.", "Spin–orbit coupling, which is left out, narrows the least direct gap by 0.19 eV, and may move the onsets by as much.", "The onsets share the error of HSE06's gap. In our tests on crystals other than halides to which it gave 4 to 6 eV, HSE06 missed 14 measured band gaps by 0.4 eV on average, nearly always too narrow, and 28 edges of absorption by as much, either way."]}, "run_times": {"this_property": ["HSE06 single point with band energies (20 atoms, 3×3×3 k-mesh, bands at 5 k-points): 30 s on 16 vCPUs (AMD EPYC).", "r²SCAN single point with independent-particle optics, 2 runs (20 atoms, 100 k-points): 21 s (1 k-point for the optics, 32 empty bands) and 5.2 min (51 empty bands) on 4 vCPUs (AMD EPYC).", "Together these used 30 vCPU-minutes."]}}